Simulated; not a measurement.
{"formula": "GaAlSb2", "space_group": "I-42d", "property": "self-trapping of a carrier as a small polaron", "of": {"carrier": "hole"}, "method": {"name": "r²SCAN+rVV10 supercell at one k-point, searched from several distortions in PBEsol, with the carrier's self-interaction avoided by taking its energy from an orbital of the distorted, neutral cell and its forces from a run with a twentieth of it", "program": "VASP 6.6.1, with our DFT code for the permittivities", "known_error": "In 34 cases in oxides and halides, of which only three were free holes, it agreed with measurement on whether a carrier traps itself."}, "notes": ["A starting distortion around a single atom was calculated for Sb and Ga, and for no other element.", "The values leave out spin–orbit coupling.", "The remaining notes are on the crystal's structure and ground state.", "Without spin–orbit coupling, a narrow gap in r²SCAN+rVV10 of a compound of Sb, Te, Hg or Tl can be too wide as well as too narrow.", "With spin–orbit coupling a gap in r²SCAN+rVV10 is usually too narrow, so it needn't be nearer the real one than the gap without."], "values": {"trapping_energy_eV": 0.0}, "structure": {"cell": {"a": 6.141, "c": 12.228}, "sites": [["Ga", "4a", 0, 0, 0], ["Al", "4b", 0, 0, 0.5], ["Sb", "8d", 0.2476, 0.25, 0.125]], "relaxed_in": "r²SCAN+rVV10", "starting_structure": "a calculated one from the Alexandria database"}, "ground_state": {"method": "r²SCAN+rVV10", "program": "our DFT code", "energy_above_hull_meV_per_atom": 3, "magnetic_order": "none"}, "notes_on_the_results": {"notes": ["The supercell has 48 atoms, and its images lie 11.5 Å apart. In that cell, at one mean-value k-point, away from Γ, VASP relaxed two starting distortions with PBEsol, in which none bound the hole, and then the likeliest of them with r²SCAN+rVV10. In r²SCAN+rVV10, at that k-point, the undistorted cell's highest filled orbital is 76% on Sb, 17% on Ga and 7% on Al, counting only what lies within spheres about the atoms.", "No self-trapped hole was found. From the likeliest starting structure it spread too far to count as localised in both functionals, even when the forces that it exerts on the atoms were artificially increased. So the trapping energy is given as 0. A large polaron, wider than the cell, isn't ruled out."]}, "run_times": {"this_property": ["Our DFT code, r²SCAN single point, 2 runs (8 atoms): 7 s (36 k-points) and 7 s (200 k-points) on 4 vCPUs (AMD EPYC).", "Our DFT code, r²SCAN single point with band energies, 2 runs (8 atoms, 36 k-points): 8 s (bands at 31 k-points) and 10 s (bands at 49 k-points) on 4 vCPUs (AMD EPYC).", "Our DFT code, r²SCAN DFPT Γ-point phonons, permittivity and Born charges with their ground state (8 atoms, 5×5×5 k-mesh, 9×9×9 k-mesh for the density and further k-points of its own for the field's response): 80 s on 16 vCPUs (AMD EPYC)."]}}